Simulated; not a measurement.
{"formula": "Sc2(CN2)3", "space_group": "R-3c", "property": "point defect", "of": {"defect": "P on N's site"}, "method": {"name": "HSE06 supercell at one k-point, with the atoms held where r²SCAN left them after a search in PBEsol, and corrected for its size", "program": "VASP 6.6.1, with our DFT code for the band gap and the permittivities, and pydefect 0.10.1 for the correction", "known_error": "This sort of defect wasn't checked systematically, but donors' levels deeper than 0.1 eV were 0.3 eV from measured ones on average, and anion vacancies' 0.5 eV; it binds localised holes less deeply than our study in r²SCAN, by up to 2 eV in the widest gaps."}, "notes": ["Charges from +4 to −2 were calculated, in a supercell of 66 atoms whose images lie 10.2 Å apart. There, at one mean-value k-point, away from Γ, VASP relaxed 22 defect structures with PBEsol, and then, with r²SCAN, the best at each charge that the defect held. A relaxation stops, often at its first step in the second functional, once it is predicted to gain under 4 meV more in the first or 8 meV in the second, and that gain is counted. One that runs out of steps may have up to 50 meV left. The size correction (after Kumagai and Oba) uses a static permittivity of 7.6 to 18.4 by axis.", "The remaining notes are on the crystal's structure and ground state.", "The gap in r²SCAN is typically 20 to 30% too narrow, by our tests."], "caution": "Some of these results are doubtful; see the notes after them.", "structure": {"cell": {"a": 5.958, "c": 28.96}, "sites": [["Sc", "12c", 0, 0, 0.1649], ["C", "18e", 0.3026, 0, 0.25], ["N", "36f", 0.0011, 0.4021, 0.957]], "relaxed_in": "r²SCAN", "starting_structure": "a calculated one from the Materials Project"}, "values": {"host_band_gap_eV": 4.67, "stable_charges": null, "transition_levels": [{"charges": "+4/+2", "above_valence_band_eV": null, "below_conduction_band_eV": null}, {"charges": "+2/0", "above_valence_band_eV": null, "below_conduction_band_eV": null}, {"charges": "0/-2", "above_valence_band_eV": null, "below_conduction_band_eV": null}]}, "ground_state": {"method": "r²SCAN", "program": "our DFT code", "energy_above_hull_meV_per_atom": 0, "magnetic_order": "none"}, "notes_on_the_results": {"notes": ["VASP then ran HSE06 on seven of the defect's structures and on the perfect cell, with the atoms held. Those are the states that were stable in r²SCAN or might become so, and the hybrid hasn't tested any other charge. The valence-band top is the perfect cell's highest level, moved by r²SCAN's step from its k-point to the true top, and the gap of 4.7 eV is HSE06's by our DFT code.", "The study in r²SCAN has these doubts. At a charge of −2, but for the move of the conduction-band bottom to HSE06's, electrons are bound hardly more deeply than in the perfect crystal, if at all, and may lie on the host. So that charge isn't counted. By this method a hole also traps itself in the perfect crystal, by 0.42 eV, so no more than the rest of its depth binds it to the defect. Whether a charge more negative than 0 is stable isn't known, since that turns on an energy that this method can't give. The hybrid ran only on its structures, so a level beside a charge of −2 isn't settled here either.", "As the Fermi level rises through the gap, the defect's charge seems to go from +4 to +2, then 0, then −2. (+4/+2) isn't settled: at a charge of +3, its electron might trap itself in so polar a crystal, and no distortion that would trap it was calculated. Whatever that state's energy, the charges +4 and +2 cross 0.94 eV above the valence-band top and 3.73 eV below the conduction-band bottom. The charge of +2 may not be stable at all, since the state at a charge of +3 may lie lower. (+2/0) isn't settled, and came out 1.50 eV above the valence-band top and 3.16 eV below the conduction-band bottom. It takes more than one electron at once (negative U), and there the charge +1 lies 0.11 eV higher. (0/−2) isn't settled, and came out 4.42 eV above the valence-band top and 0.25 eV below the conduction-band bottom. It takes more than one electron at once, but there the charge −1 lies 0.06 eV higher, so near that a negative U isn't shown.", "Counting from the valence-band top, the study from r²SCAN's energies, in the same gap, has (+4/+2) unsettled at 0.80 eV; (+2/+1) unsettled at 1.19 eV; (+1/0) at 1.55 eV; (0/−2) at 4.23 eV. That study's energy at a charge of +1 isn't plain r²SCAN's, whose self-interaction tends to spread a carrier. The trapped hole's energy is taken from its orbital, as calculated in the same structure without that carrier. Not all of that study's levels are settled.", "At a charge of 0, it has 1 C at 1.64 Å, where N had 1 C at 1.22 Å, and lies 1.1 Å off the site. At a charge of −2, it has 1 C at 1.76 Å and 2 Sc at 2.51 to 2.55 Å, where N had 1 C at 1.22 Å and 2 Sc at 2.18 to 2.23 Å, and lies 1.3 Å off the site. At a charge of +2, it has 1 C at 1.70 Å and 1 N at 1.83 Å, where N had 1 C at 1.22 Å, and lies 1.4 Å off the site, and one N atom has moved 0.7 Å towards the defect's site. At a charge of +4, it has 2 N at 1.76 Å and 1 C at 1.88 Å, where N had 1 C at 1.22 Å, and lies 2.4 Å off the site, and one C atom has moved 1.0 Å off its site.", "At a charge of +2, HSE06 leaves a force of 0.9 eV/Å, net of any in the perfect cell, on an atom, so that state might gain up to some tenths of an eV by relaxing. With self-interaction taken out, the study in r²SCAN traps a hole 1.55 eV from the valence-band top, at a charge of +1. Methods can differ by half an eV or more on such a carrier, even on one structure.", "That near the conduction-band bottom, and at so high a charge, (0/−2) may not lie in the gap at all, given the error of the correction for the cell's size.", "No charge more positive than +4 was calculated, though it may reach one, so a level may be missing. At a charge of +4 it has moved so far that it is really an interstitial beside a vacancy. An electron that might trap itself beside it wasn't sought. Only the nearest neighbours are listed, so longer bonds may be left out.", "HSE06 often makes so wide a gap too narrow, by a few tenths of an eV or, in the widest, by over 2 eV, so levels may lie further from one edge or both than is given, and one just inside the true gap may be missed."]}, "run_times": {"this_property": ["Our DFT code, r²SCAN single point (22 atoms, 32 k-points): 6 s on 4 vCPUs (AMD EPYC 9R45).", "Our DFT code, HSE06 single point with band energies (22 atoms, 25 k-points, bands at 6 k-points): 93 s on 16 vCPUs (AMD EPYC).", "Our DFT code, r²SCAN single point with band energies (22 atoms, 64 k-points, bands at 4 k-points): 9 s on 4 vCPUs (AMD EPYC).", "Our DFT code, r²SCAN DFPT Γ-point phonons, permittivity and Born charges with their ground state (22 atoms, 32 k-points, further k-points of its own for the field's response): 82 s on 4 vCPUs (Intel Xeon 6975P-C).", "pydefect, finite-size charge corrections, 34 runs: 2 to 5 s each on 4 vCPUs (AMD EPYC), summing to 1.7 min.", "Its runs, timed or not, include those on the perfect crystal, and the semilocal search for the defect's structures."]}}